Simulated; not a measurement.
{"formula": "GaSiPS", "space_group": "P3m1", "property": "orbital make-up of the electronic states", "method": {"name": "r²SCAN+rVV10, with Löwdin's projections of the states", "program": "our DFT code", "known_error": "In our tests on 61 crystals, our DFT code and VASP agreed within 0.05 eV on a centre and 1 point on a share nine times in ten, but another choice of orbitals often changes a share by 10 to 60% of itself, and typically moves a centre by 0.1 eV, or by 0.3 for an early metal's d and 0.7 for a metal's p."}, "notes": ["Our DFT code projects the states on free atoms' orbitals, made orthogonal by Löwdin's method, and our own script averages over energy, so counts and shares are approximate.", "A shell's centre is the mean energy of the middle 80% of its filled states, over all its element's atoms, and its marks are the means around their 10% and 90% points. Its count includes its share of the bonds, so a formally empty shell has one too.", "Energies are from the valence-band top, and states are counted down to −17 eV. A shell may have gaps between its marks, so its centre is a mean and needn't be a level. Weight in a distant band can pull a mark far out, and the centre too.", "The shares of the highest filled and the lowest empty state are means over any states that are degenerate with them. Those within 0.3 eV can differ, since a flatter band nearby can outweigh that state.", "The rest of the states lies in shells that aren't named, such as most elements' outer s, or in no orbital, as between the atoms.", "The remaining notes are on the crystal's structure and ground state.", "The gap in r²SCAN+rVV10 is typically 20 to 30% too narrow, by our tests."], "values": {"filled_shells": {"Ga 4s": {"electrons_per_atom": 1.1, "centre_eV": -7.68, "lower_mark_eV": -14.2, "upper_mark_eV": -2.8}, "Ga 4p": {"electrons_per_atom": 1.8, "centre_eV": null, "lower_mark_eV": null, "upper_mark_eV": -2.3}, "Si 3p": {"electrons_per_atom": 2.6, "centre_eV": null, "lower_mark_eV": null, "upper_mark_eV": -1.9}, "P 3p": {"electrons_per_atom": 3.6, "centre_eV": -3.51, "lower_mark_eV": -7.9, "upper_mark_eV": -1.3}, "S 3p": {"electrons_per_atom": 4.5, "centre_eV": -4.01, "lower_mark_eV": -7.2, "upper_mark_eV": -2.1}}, "shares_within_0.3_eV_of_the_valence_band_top_percent": {"P 3p": 38, "S 3p": 33, "Si 3p": 8, "Ga 4p": 7, "Ga 4s": 6, "the rest": 6}, "shares_within_0.3_eV_of_the_conduction_band_bottom_percent": {"Si 3p": 29, "P 3p": 20, "Ga 4p": 9, "S 3p": 7, "Ga 4s": 4, "the rest": 32}, "shares_of_the_highest_filled_state_percent": {"P 3p": 39, "S 3p": 36, "Si 3p": 7, "Ga 4s": 7, "Ga 4p": 6, "the rest": 5}, "shares_of_the_lowest_empty_state_percent": {"Si 3p": 31, "P 3p": 16, "Ga 4p": 11, "S 3p": 10, "Ga 4s": 9, "the rest": 23}}, "structure": {"cell": {"a": 3.557, "c": 7.755}, "sites": [["Ga", "1a", 0, 0, 0], ["Si", "1a", 0, 0, 0.3084], ["P", "1b", "1/3", "2/3", 0.4357], ["S", "1c", "2/3", "1/3", 0.8618]], "relaxed_in": "r²SCAN+rVV10", "starting_structure": "a calculated one from the Alexandria database"}, "ground_state": {"method": "r²SCAN+rVV10", "program": "our DFT code", "energy_above_hull_meV_per_atom": 86, "magnetic_order": "none"}, "notes_on_the_results": {"notes": ["Part of Ga 4p lies far down, among the s bands, which pull its lower mark down to −14.1 eV, and can pull its centre too, which comes out at −6.25 eV, so neither is given as a value.", "Part of Si 3p lies far down, among the s bands, which pull its lower mark down to −11.2 eV, and can pull its centre too, which comes out at −4.90 eV, so neither is given as a value."]}, "run_times": {"this_property": ["Our DFT code, r²SCAN+rVV10 single point with density of states (4 atoms, 256 k-points, 2,268-point k-mesh for the density of states): 17 s on 4 vCPUs (AMD EPYC)."]}}